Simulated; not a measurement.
{"formula": "MgBe2N2", "space_group": "P-3m1", "property": "band gap", "method": {"name": "HSE06, without phonons or spin–orbit coupling, but for the values that name the coupling", "program": "dft"}, "notes": ["HSE06's band edges were sought on its k-mesh, at points where the ground state's bands lie at or near their edges, and where its own levels pointed to a narrower gap. So a place that symmetry doesn't fix is usually taken from those bands, and is only rough.", "Coordinates of k are in the reciprocal axes of the conventional cell."], "structure": {"cell": {"a": 2.939, "c": 5.06}, "sites": [["Mg", "1a", 0, 0, 0], ["Be", "2d", "1/3", "2/3", 0.3721], ["N", "2d", "1/3", "2/3", 0.7226]], "relaxed_in": "r²SCAN", "starting_structure": "a measured one from the Crystallography Open Database"}, "values": {"band_gap_eV": 5.4, "gap_type": "indirect", "valence_top_at": "Γ", "conduction_bottom_at": "near k = (0, 0.49, 0.44)", "least_direct_gap_eV": 6.56, "least_direct_gap_at": "Γ", "band_gap_with_spin_orbit_eV": 5.39}, "ground_state": {"method": "r²SCAN", "program": "dft", "energy_above_hull_meV_per_atom": 0, "band_gap_eV": 4.78, "magnetic_order": "none"}, "notes_on_the_results": {"notes": ["The gap with spin–orbit coupling is HSE06's, less the 0.01 eV that the coupling takes from the gap in r²SCAN on this structure."], "on_the_method": {"known_error": "In our tests on crystals other than halides to which it gave 4 to 6 eV, HSE06 missed 14 measured band gaps by 0.4 eV on average, nearly always too narrow, and 28 edges of absorption by as much, either way."}}, "run_times": {"this_property": ["HSE06 single point with band energies (5 atoms, 196 k-points, bands at 2 k-points): 5 s on 16 vCPUs (Intel Xeon).", "r²SCAN+SOC single point with band energies (5 atoms, 320 k-points, with a search for the band edges over many further k-points): 6 s on 4 vCPUs (AMD EPYC).", "Together these used 1.7 vCPU-minutes.", "Of these, the runs added for a study of the band edges with spin–orbit coupling (methods run: r²SCAN+SOC) used 24 vCPU-seconds.", "A calculation may also rest on runs that weren't added for it."]}}